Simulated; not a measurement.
{"formula": "CaMn4Ga8", "space_group": "I4/mmm", "property": "magnetic ground state among collinear orders", "method": {"name": "r²SCAN", "program": "dft", "known_error": "On metals of V to Ni other than oxides and halides in our tests, it told rightly whether a magnet has a net moment or is an antiferromagnet in 82 of 96, made strong magnets' net moments 14% too large on average, and gave moments to 13 of 22 that have no magnetic order. Its competing phases and elements may have used any of our builds. Put on one zero, their energies agreed within 0.13 meV per atom in nine of ten, but about one magnetic run in fifty ended in another state."}, "notes": ["The moments are spins alone, and a site's is that within a sphere whose radius is about 0.4 of its atom's shortest bond.", "A label such as Ga2 counts that element's sites, in the structure's order.", "Plain r²SCAN's moments in the antiferromagnetic metals that we tested were about right where the measured ones are large, but 1 to 2 μB too high where those are about 2 μB or less. Plain r²SCAN also gives moments, small or large, to many metals that have no magnetic order."], "caution": "Some of these results are doubtful; see the notes after them.", "structure": {"cell": {"a": 8.889, "c": 5.336}, "sites": [["Ca", "2a", 0, 0, 0], ["Mn", "8f", 0.25, 0.25, 0.25], ["Ga", "8i", 0.3382, 0, 0], ["Ga", "8j", 0.2641, 0.5, 0]], "relaxed_in": "r²SCAN", "starting_structure": "a calculated one from the Alexandria database"}, "values": {"magnetic_order": "antiferromagnetic", "kind_of_order_is_decided_in_this_method": true, "net_moment_μB_per_formula_unit": 0.0, "site_moments_μB": {"Mn": [3.34, -3.34, 3.26, -3.26], "Ga2": [0.08, -0.08, 0.03, -0.03, 0.0]}, "list_of_orders": [{"order": "the ground state's order (spins opposed in half of the Mn–Mn pairs at 2.67 Å, half at 4.44 Å and all at 5.35 Å)", "energy_meV_per_magnetic_atom": -22}, {"order": "parallel spins", "energy_meV_per_magnetic_atom": 0}, {"order": "spins opposed in none of the Mn–Mn pairs at 2.67 Å, half at 4.44 Å and none at 5.35 Å", "energy_meV_per_magnetic_atom": 0.4}, {"order": "spins opposed in none of the Mn–Mn pairs at 2.67 Å, all at 4.44 Å and none at 5.35 Å", "energy_meV_per_magnetic_atom": 9.3}, {"order": "spins opposed in all of the Mn–Mn pairs at 2.67 Å, all at 4.44 Å and none at 5.35 Å", "energy_meV_per_magnetic_atom": 40}]}, "ground_state": {"method": "r²SCAN", "program": "dft", "energy_above_hull_meV_per_atom": 52}, "notes_on_the_results": {"notes": ["By their coarse meshes of k-points, the list's energies can be several meV off.", "Spins are opposed in half of the Mn–Mn pairs at 2.67 Å.", "This is the lowest state found from nine collinear starts. The list's distances and energies, per Mn, are from rougher runs with fewer k-points, on the structure relaxed from parallel spins. With the two compared states relaxed and with the full k-points, this state lies 29 meV per Mn below parallel spins. The list leaves out further states, from +15.0 up.", "By our own fit to the orders' energies, the couplings compete. So a non-collinear order, which this search leaves out, is likely to be lower.", "In its magnetic order, a distortion strains the crystal by up to 0.2% and shifts atoms by up to 0.05 Å, which is averaged out in the structure that is given."]}}